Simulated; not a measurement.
{"title": "The residual resistivity of Al (fcc) with Ta on sites of Al, 12.0 for each 100 of all its sites", "composition, at.%": {"Al": 88.0, "Ta": 12.0}, "the perfect crystal": "Al (fcc), Fm-3m (225)", "series": ["The residual resistivity of Al (fcc) with Ta on sites of Al", "The residual resistivity of Al (fcc) with defects, about 12 for each 100 of all the crystal's sites", "The residual resistivity of metals with Ta on sites of the host, about 12 for each 100 of all the crystal's sites"], "method": "The Kubo–Greenwood formula, summed by our own script on the levels and velocities of plane-wave PAW DFT in VASP 6.6.1, in r²SCAN, PBEsol and LDA, all on structures that PBEsol relaxed at 400 eV on 2×2×2 k-points. Each method has one self-consistent run on each cell, on 8 other inequivalent k-points, at 400 eV, with a Gaussian smearing of 0.1 eV and the PBE PAW datasets Al and Ta. The runs have no spin, and no moments were tried. A periodic cell conducts perfectly by itself, so each one's conductivity, as a mean over directions, was summed with an added scattering rate η of 0.1 to 0.5 eV (a Lorentzian's half width), and fitted to 1/(ρ + aη) + cη. The result is the cells' mean ρ, and the extrapolation is our own. The atoms are at rest, so it leaves out phonons, as well as grain boundaries, surfaces, spin–orbit coupling and localisation beyond the cell.", "structures found by": "Three supercells of different shapes each had 208 Al sites. In each, 25 random Al atoms were replaced by Ta. Each cell was shaken and relaxed on the learned potential PET-MAD, and PBEsol then relaxed its atoms and its cell. The disorder is frozen in, and wasn't annealed. We didn't calculate whether the crystal would hold so much, or would hold it in this form, so a real film may instead have other defects, clusters or a second phase.", "our tests": "We compared about 680 of our results with about 3 defects for each 100 sites, in PBEsol, with the dilute limit by another method and program, which they needn't match exactly. In hosts with ample carriers, about 530 defects with no spin gave a median of 0.99 times that limit, with four fifths between 0.78 and 1.22 times, and all between 0.3 and 2.5. Another 70 weak scatterers, whose limit is under 5 µΩ·cm, gave 0.8 to 2.3 times, and 34 that were run with spin 0.2 to 1.9. In semimetals and other hosts with few carriers, 46 gave 0.1 to 3.3 times. That leaves out the cases that we call unresolved and ten whose guests lay in another place, and no larger amount was compared. The functionals share these errors, so their spread is no bound on them.", "lab check": "This method narrowly passed its lab check on crystals. r²SCAN (or PBEsol, for three with moments) was off by a factor of 1.32 on average, where our limit for passing is 1.35, against the measured residual resistivities of 21 crystals with 2 to 26% of vacancies or solutes. It gave 0.6 to 1.3 times the measured value, but 3.5 times for one nitride whose perfect crystal is unstable. It put in the right order all ten pairs that differ only in amount, and whose measured values differ by over 20%. None had interstitials or exchanged atoms, and none was of NiAl, TiN, Ru, Mo, Rh or Ir.", "results": {"r²SCAN": {"the residual resistivity, in µΩ·cm": 75.0, "the same from each cell alone, µΩ·cm": [76.1, 73.5, 75.3], "the same from η of 0.2 to 0.6 eV, µΩ·cm": 75.9, "the same for the perfect crystal, which should give zero, µΩ·cm": 0.0, "states at the Fermi level, per eV and atom": 0.42, "the perfect crystal's states there": 0.41}, "PBEsol": {"the residual resistivity, in µΩ·cm": 72.7, "the same from each cell alone, µΩ·cm": [73.4, 72.4, 72.3], "the same from η of 0.2 to 0.6 eV, µΩ·cm": 73.6, "the same for the perfect crystal, which should give zero, µΩ·cm": 0.1, "states at the Fermi level, per eV and atom": 0.45, "the perfect crystal's states there": 0.43}, "LDA": {"the residual resistivity, in µΩ·cm": 72.5, "the same from each cell alone, µΩ·cm": [72.8, 72.5, 72.1], "the same from η of 0.2 to 0.6 eV, µΩ·cm": 73.4, "the same for the perfect crystal, which should give zero, µΩ·cm": 0.1, "states at the Fermi level, per eV and atom": 0.45, "the perfect crystal's states there": 0.42}}, "the methods' range, as % of their mean": 3, "the resistivity over the number of defects for each 100 of all the sites, µΩ·cm": {"r²SCAN": 6.2, "PBEsol": 6.0, "LDA": 6.0}, "each element's rough share of the states at the Fermi level within the atoms' spheres, in r²SCAN, %": {"Al": 39, "Ta": 61}, "the relaxed cells, in PBEsol": {"density, g/cm³": 4.67, "the perfect crystal's density, g/cm³": 2.76, "swelling over the perfect crystal with as many sites, % by volume (unsure by 0.5 points or more)": -0.2, "the largest principal strain of any cell against the perfect crystal, at equal volumes, % (unsure by up to 2 points)": 0.8, "rms move of the atoms from their sites, Å": 0.08, "shortest and typical distance from an atom of the first element to the nearest of the second, Å": {"Ta–Ta": [2.75, 2.84], "Ta–Al": [2.72, 2.77], "Al–Al": [2.69, 2.78]}}, "the first cell": {"vectors, Å": [[4.068, -9.977, 10.038], [3.99, -8.017, -12.049], [14.112, 5.997, 0.06]], "atoms, Å": [["Al", 18.09, -4.01, -10.01], ["Al", 18.09, -5.97, -8.01], ["Al", 18.11, -7.9, -6.0], ["Al", 16.18, -11.96, -4.02], ["Al", 18.18, -10.05, -3.98], ["Al", 20.18, -7.97, -3.92], ["Al", 18.14, -11.93, -1.87], ["Al", 12.16, -6.04, -10.05], ["Al", 14.11, -3.95, -9.97], ["Al", 16.09, -2.01, -9.94], ["Al", 10.07, -9.98, -8.01], ["Al", 12.1, -8.03, -8.01], ["Al", 14.07, -5.98, -8.01], ["Al", 16.1, -3.97, -7.91], ["Al", 10.05, -11.94, -6.02], ["Al", 12.1, -9.97, -5.95], ["Al", 14.09, -7.97, -5.97], ["Al", 16.06, -5.97, -6.01], ["Al", 18.13, -4.02, -5.95], ["Al", 9.99, -14.02, -4.07], ["Al", 12.08, -12.02, -3.95], ["Al", 14.16, -10.01, -3.95], ["Al", 16.16, -7.98, -4.02], ["Al", 18.19, -5.96, -3.92], ["Al", 10.07, -16.03, -2.05], ["Al", 12.02, -13.98, -1.98], ["Al", 14.1, -12.06, -1.94], ["Al", 16.07, -10.03, -1.96], ["Al", 18.15, -8.05, -1.98], ["Al", 18.12, -10.05, 0.06], ["Al", 20.14, -8.04, -0.01], ["Al", 6.04, -8.07, -10.11], ["Al", 10.07, -4.08, -10.02], ["Al", 7.99, -8.0, -8.1], ["Al", 10.04, -6.02, -8.12], ["Al", 14.03, -1.99, -7.99], ["Al", 16.09, -0.02, -7.92], ["Al", 8.03, -9.97, -6.09], ["Al", 10.06, -8.0, -6.04], ["Al", 12.05, -6.01, -6.02], ["Al", 14.03, -4.03, -5.97], ["Al", 16.09, -2.05, -5.94], ["Al", 8.03, -11.94, -3.97], ["Al", 10.03, -10.0, -3.99], ["Al", 12.1, -8.01, -3.92], ["Al", 14.1, -5.98, -3.92], ["Al", 16.15, -4.03, -3.92], ["Al", 8.05, -14.1, -1.98], ["Al", 10.02, -12.05, -1.94], ["Al", 12.1, -10.05, -1.95], ["Al", 14.13, -7.99, -1.99], ["Al", 18.12, -3.98, -1.91], ["Al", 7.99, -16.01, -0.02], ["Al", 12.03, -12.02, 0.07], ["Al", 14.1, -10.02, 0.02], ["Al", 16.1, -8.02, 0.06], ["Al", 18.15, -6.07, 0.03], ["Al", 14.1, -11.99, 2.05], ["Al", 16.08, -10.02, 2.08], ["Al", 18.15, -8.05, 2.08], ["Al", 4.0, -8.02, -8.02], ["Al", 6.05, -6.07, -8.05], ["Al", 7.99, -4.07, -8.06], ["Al", 8.03, -6.04, -6.01], ["Al", 10.02, -4.09, -6.09], ["Al", 12.0, -2.06, -6.0], ["Al", 14.11, -0.04, -5.97], ["Al", 6.1, -10.0, -3.94], ["Al", 7.99, -8.04, -3.99], ["Al", 10.05, -6.0, -3.97], ["Al", 12.07, -4.02, -3.9], ["Al", 14.12, -2.04, -3.94], ["Al", 16.13, -0.04, -3.95], ["Al", 6.13, -11.93, -1.92], ["Al", 10.09, -8.06, -1.99], ["Al", 12.0, -5.97, -1.95], ["Al", 14.21, -4.03, -1.93], ["Al", 16.22, -1.96, -1.92], ["Al", 8.1, -12.04, 0.0], ["Al", 10.07, -10.0, 0.05], ["Al", 12.11, -8.01, -0.01], ["Al", 14.14, -6.01, -0.03], ["Al", 16.2, -4.06, -0.01], ["Al", 8.06, -14.04, 2.02], ["Al", 10.04, -12.01, 2.02], ["Al", 12.12, -9.99, 2.09], ["Al", 14.11, -7.99, 2.08], ["Al", 16.15, -6.03, 2.09], ["Al", 18.17, -4.06, 2.01], ["Al", 16.08, -8.0, 4.1], ["Al", 18.19, -6.02, 4.09], ["Al", 4.06, -6.01, -5.99], ["Al", 6.1, -4.0, -6.0], ["Al", 8.04, -1.99, -6.01], ["Al", 4.07, -8.03, -4.05], ["Al", 8.04, -4.03, -4.01], ["Al", 10.02, -2.08, -4.08], ["Al", 12.09, -0.06, -3.98], ["Al", 14.09, 1.91, -3.95], ["Al", 6.04, -8.01, -1.95], ["Al", 8.01, -5.98, -2.01], ["Al", 12.14, -2.02, -1.96], ["Al", 14.15, 0.0, -1.9], ["Al", 6.07, -9.94, -0.02], ["Al", 8.09, -8.0, 0.0], ["Al", 10.03, -5.99, -0.01], ["Al", 12.1, -4.04, 0.0], ["Al", 14.15, -2.02, -0.02], ["Al", 16.18, 0.0, 0.05], ["Al", 6.07, -12.0, 2.02], ["Al", 8.08, -9.96, 2.07], ["Al", 10.12, -8.0, 2.05], ["Al", 12.09, -6.01, 2.02], ["Al", 14.12, -4.03, 1.97], ["Al", 16.12, -2.02, 2.03], ["Al", 8.1, -12.01, 4.06], ["Al", 10.1, -9.9, 4.09], ["Al", 12.12, -7.98, 4.17], ["Al", 14.07, -5.95, 4.06], ["Al", 16.14, -3.98, 3.99], ["Al", 14.07, -7.99, 6.1], ["Al", 16.17, -5.99, 5.99], ["Al", 4.04, -4.06, -4.04], ["Al", 6.06, -2.01, -4.01], ["Al", 8.0, 0.01, -3.97], ["Al", 4.1, -6.03, -1.99], ["Al", 12.02, 2.0, -1.97], ["Al", 14.0, 4.06, -1.99], ["Al", 6.02, -5.98, 0.02], ["Al", 8.04, -3.93, 0.03], ["Al", 12.09, -0.02, 0.01], ["Al", 14.05, 2.07, 0.01], ["Al", 6.05, -8.0, 2.01], ["Al", 8.07, -6.01, 2.03], ["Al", 10.11, -4.01, 2.08], ["Al", 12.15, -2.02, 2.05], ["Al", 14.13, 0.02, 1.99], ["Al", 6.04, -9.93, 4.05], ["Al", 8.09, -7.95, 4.09], ["Al", 10.14, -6.01, 4.1], ["Al", 12.13, -3.97, 4.1], ["Al", 14.16, -1.96, 4.05], ["Al", 16.13, 0.06, 4.06], ["Al", 5.97, -11.99, 5.99], ["Al", 8.1, -9.93, 6.04], ["Al", 16.14, -1.96, 6.05], ["Al", 12.21, -7.97, 8.06], ["Al", 14.2, -5.85, 8.02], ["Al", 16.14, -3.97, 8.07], ["Al", 1.97, -3.98, -2.0], ["Al", 4.0, -1.99, -2.09], ["Al", 6.08, 0.03, -1.99], ["Al", 4.03, -3.94, -0.05], ["Al", 6.03, -1.99, -0.02], ["Al", 8.09, -0.09, 0.0], ["Al", 10.1, 1.99, -0.05], ["Al", 4.04, -5.95, 2.01], ["Al", 6.07, -3.97, 2.06], ["Al", 8.11, -2.03, 2.05], ["Al", 10.12, -0.03, 2.07], ["Al", 12.07, 2.04, 2.01], ["Al", 4.01, -7.94, 4.04], ["Al", 6.03, -5.97, 4.07], ["Al", 8.12, -3.99, 4.08], ["Al", 10.15, -1.99, 4.14], ["Al", 12.13, 0.04, 4.07], ["Al", 5.95, -7.97, 6.01], ["Al", 8.04, -5.97, 6.04], ["Al", 10.1, -3.97, 6.12], ["Al", 12.2, -1.97, 6.07], ["Al", 6.0, -9.96, 7.95], ["Al", 8.04, -7.91, 8.02], ["Al", 10.18, -5.96, 8.14], ["Al", 2.04, -1.96, -0.09], ["Al", 4.08, 0.01, -0.04], ["Al", 6.16, 2.05, 0.06], ["Al", 2.02, -3.96, 1.92], ["Al", 4.06, -2.03, 2.03], ["Al", 6.08, 0.01, 1.99], ["Al", 4.03, -3.94, 4.03], ["Al", 4.01, -5.88, 6.04], ["Al", 3.95, -8.04, 8.02], ["Al", 18.07, -2.01, -11.96], ["Ta", 16.27, -13.92, -1.96], ["Ta", 20.11, -10.05, -1.94], ["Ta", 16.06, -12.01, 0.06], ["Ta", 8.02, -6.01, -10.15], ["Ta", 5.99, -10.05, -8.1], ["Ta", 12.06, -4.02, -8.04], ["Ta", 6.01, -11.95, -6.03], ["Ta", 16.18, -6.09, -1.99], ["Ta", 10.04, -14.1, 0.01], ["Ta", 6.03, -8.05, -6.07], ["Ta", 8.13, -10.0, -1.95], ["Ta", 14.13, -9.98, 4.13], ["Ta", 6.06, -6.02, -4.03], ["Ta", 10.0, -3.91, -1.96], ["Ta", 18.06, -3.96, 6.01], ["Ta", 2.01, -4.04, -6.0], ["Ta", 6.02, -3.98, -2.02], ["Ta", 8.02, -2.01, -2.02], ["Ta", 10.08, -0.14, -2.06], ["Ta", 4.02, -7.99, 0.11], ["Ta", 10.16, -2.02, 0.1], ["Ta", 10.07, -7.9, 6.15], ["Ta", 12.1, -5.93, 6.13], ["Ta", 14.24, -3.94, 5.98], ["Ta", 12.03, 4.08, 0.08]]}, "run_times": ["relaxations with the learned potential PET-MAD, and not DFT, 4 runs (208 atoms): 38 to 49 s each on 4 vCPUs (AMD EPYC).", "PBEsol relaxation, in VASP, 4 runs (208 atoms): 243 to 1,186 s each on 32 vCPUs (AMD EPYC).", "r²SCAN single point with optical matrix elements, in VASP, 6 runs (208 atoms): 614 to 2,292 s each on 32 vCPUs (AMD EPYC, Intel Xeon).", "PBEsol single point with optical matrix elements, in VASP, 6 runs (208 atoms): 307 to 870 s each on 32 vCPUs (AMD EPYC, Intel Xeon).", "LDA single point with optical matrix elements, in VASP, 6 runs (208 atoms): 200 to 925 s each on 32 vCPUs (AMD EPYC, Intel Xeon)."]}